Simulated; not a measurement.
{"formula": "C5H6CoO4", "space_group": "P2/c", "property": "effective masses", "method": {"name": "r²SCAN+rVV10 without spin–orbit coupling or phonons, as the bare bands' conductivity masses, averaged over each edge's carriers at 300 K", "program": "The DFT code and BoltzTraP2 26.3.1"}, "notes": ["A carrier's mass is the harmonic mean over directions.", "The distance to the next band is the least at one k-point, among the states within 0.1 eV of the edge.", "The moments are held in their order, which a real crystal may have lost at 300 K. Another order, even of nearly the same energy, can halve or double a heavy mass.", "Values are capped at 50 mₑ. A heavier mass is only rough, and the interpolation's noise can make it far too light.", "The remaining notes are on the crystal's structure and ground state.", "Without a U, the gap in r²SCAN+rVV10 of a compound with moments on an open d shell can be several times too narrow.", "r²SCAN+rVV10 can choose the wrong magnetic order, or give one to a crystal that really has none."], "caution": "Some of these results are doubtful; see the notes after them.", "structure": {"cell": {"a": 13.595, "b": 4.726, "c": 9.074, "beta": 88.82}, "sites": [["Co", "4g", 0.2525, 0.0268, -0.0044], ["H", "4g", 0.0364, 0.3776, 0.1686], ["H", "4g", 0.0433, 0.1641, 0.9071], ["H", "4g", 0.1236, 0.4517, 0.8947], ["H", "4g", 0.386, 0.2596, 0.2391], ["H", "4g", 0.47, 0.246, 0.0931], ["H", "4g", 0.4586, 0.2803, 0.8247], ["C", "2e", 0, 0.5151, 0.25], ["C", "2f", 0.5, 0.58, 0.25], ["C", "4g", 0.0776, 0.3119, 0.8286], ["C", "4g", 0.1464, 0.1436, 0.7311], ["C", "4g", 0.3583, 0.448, 0.5707], ["C", "4g", 0.4296, 0.3947, 0.1645], ["O", "4g", 0.1348, 0.1365, 0.5932], ["O", "4g", 0.2175, 0.0088, 0.7872], ["O", "4g", 0.2878, 0.424, 0.0101], ["O", "4g", 0.3692, 0.1841, 0.5536]], "relaxed_in": "r²SCAN+rVV10", "starting_structure": "a measured one from the Crystallography Open Database"}, "values": {"electron_mass_mₑ": "over 50", "electron_masses_by_direction_mₑ": {"at 4° from c": "over 50", "along b": "over 50", "at 4° from the normal to the bc plane": "over 50"}, "electron_density_of_states_mass_mₑ": 22, "effective_density_of_conduction_states_at_300_K_per_cm3": 2.5e+21, "distance_to_the_next_conduction_band_of_its_spin_eV": 0.0, "hole_mass_mₑ": "over 50", "hole_masses_by_direction_mₑ": {"at 22° from [10−1]": "over 50", "along [101]": "over 50", "along b": "over 50"}, "hole_density_of_states_mass_mₑ": 31, "effective_density_of_valence_states_at_300_K_per_cm3": 4.3e+21, "distance_to_the_next_valence_band_of_its_spin_eV": 0.0}, "ground_state": {"method": "r²SCAN+rVV10", "program": "dft", "energy_above_hull_meV_per_atom": 121, "magnetic_order": "antiferromagnetic"}, "notes_on_the_results": {"notes": ["Electrons: 99 mₑ at 4° from c, 140 along b and 200 at 4° from the normal to the bc plane, with a harmonic mean of 140. Their density-of-states mass, with all bands and valleys, is 21.7 mₑ. At the edge's own wavevector, the next band of its spin lies 0.02 eV higher. Among the states within 0.1 eV of the edge, that vertical distance falls to zero.", "Holes: 280 mₑ at 22° from [10−1], 430 along [101] and 1200 along b, with a harmonic mean of 440. Their density-of-states mass, with all bands and valleys, is 30.9 mₑ. At the edge's own wavevector, the next band of its spin lies 0.01 eV lower. Among the states within 0.1 eV of the edge, that vertical distance falls to zero.", "HSE06 puts a band edge in another valley, so the masses may differ from these.", "The gap of these bands, 2.45 eV, is well under HSE06's, 5.14, but HSE06 can overstate the gaps of such compounds, so either may be the nearer.", "The magnetic cell is twice as large as the crystal's primitive cell. That folds the bands, so the next band can be the same one, brought from another wavevector.", "The interpolation failed our checks on a uniform k-mesh of 60 points, so these masses are from one of 378, with any finer points near the band edges.", "The remaining notes are on the crystal's structure and ground state.", "Its volume ends 7% smaller than in the measured structure from which it began."], "on_the_method": {"known_error": "We have no test on magnets or on bands as narrow as its electrons' and holes', whose masses depend strongly on the functional, and whose real carriers often hop as small polarons."}}, "run_times": {"this_property": ["r²SCAN+rVV10 single point with band energies, 21 runs (128 atoms, 36 k-points, spin-polarised): from 44 s (bands at 1 k-point) to 7.4 min (bands at 160 k-points) on 16 vCPUs (AMD EPYC), summing to 96 min.", "BoltzTraP2, band interpolation and Boltzmann transport, 3 runs (128 atoms, 40 bands): from 4 s (20 irreducible k-points) to 4 s (282 irreducible k-points) on 4 vCPUs (AMD EPYC), summing to 12 s.", "Together these used 26 vCPU-hours."]}}